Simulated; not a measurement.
{"formula": "Ba2Zn(BO3)2", "space_group": "C2/m", "property": "large polarons", "method": {"name": "r²SCAN, by Fröhlich's model and Feynman's solution of it, from the band masses, the Born charges and the vibrations at Γ", "program": "dft", "known_error": "In our tests on six simple semiconductors and halides, the electrons' coupling lay within 20% of the value that follows from measurements in five (listed by Devreese, arXiv:cond-mat/0004497) and was half of it in CuCl (whose measured phonon we took from memory), and holes, edges of d or f bands and compounds of Pb, Bi or Po weren't tested."}, "notes": ["Masses are in electron masses, at the polar phonons' energy from each band edge, and α is the Fröhlich coupling. The model leaves out short-range forces, which can trap a carrier whatever its α.", "Here k is in the reciprocal vectors of the cell that is given.", "The remaining notes are on the crystal's structure and ground state.", "The gap in r²SCAN is typically 20 to 30% too narrow, by our tests."], "caution": "The crystal's structure or ground state is in some doubt; see the notes after the results.", "structure": {"cell": {"a": 9.507, "b": 5.258, "c": 6.246, "beta": 117.12}, "sites": [["Ba", "4i", 0.2132, 0, 0.6782], ["Zn", "2a", 0, 0, 0], ["B", "4i", 0.4292, 0, 0.2275], ["O", "4i", 0.2743, 0, 0.1883], ["O", "8j", 0.0084, 0.2721, 0.247]], "relaxed_in": "r²SCAN", "starting_structure": "a calculated one from the Alexandria database"}, "values": {"electron_frohlich_coupling": 2.67, "electron_polaron_binding_meV": 140, "electron_polaron_mass_m_e": 0.87, "hole_frohlich_coupling": 4.99, "hole_polaron_binding_meV": 264, "hole_polaron_mass_m_e": null, "mean_longitudinal_polar_phonon_meV": 51}, "ground_state": {"method": "r²SCAN", "program": "dft", "energy_above_hull_meV_per_atom": 19, "magnetic_order": "none"}, "notes_on_the_results": {"notes": ["ε∞ is 3.42 and ε₀ is 13.7, and 1/ε∞ − 1/ε₀, as a mean over directions, is 0.218. The longitudinal polar modes that screen most lie between 29 and 161 meV. One mean stands for them only roughly.", "Electrons, at Γ: the conductivity mass is 0.50, and α uses ⟨√m⟩² = 0.51. Summed over the polar modes, α is 2.67, and with a mean phonon of 51 meV the length √(ħ/2mω) is 12.2 Å. The polaron is bound by 140 meV, and its mass is 0.87.", "Holes, at Γ: the conductivity mass is 1.4, and α uses ⟨√m⟩² = 1.7. Summed over the polar modes, α is 4.99, and with a mean phonon of 49 meV the length √(ħ/2mω) is 6.8 Å. The polaron is bound by 264 meV, and its mass is 9.3. With the band's anisotropy, the coupling is taken to add to the polaron's mass as α = 5.98 would in a round band. By direction and band, the masses run from about 0.69 to 6.0 or more, so one mass stands for them only roughly. The polaron's mass counts as no value, since at so strong a coupling it rises steeply with any error in α, and the carrier may trap itself. Another valley at the zone-boundary point k = (1, 0, 0), 0.10 eV further from the gap, is left out.", "The remaining notes are on the crystal's structure and ground state.", "The crystal lies 19 meV per atom above another structure of this formula, in space group Pca2_1."]}, "run_times": {"this_property": ["r²SCAN DFPT Γ-point phonons, permittivity and Born charges with their ground state (11 atoms, 72 k-points, further k-points of its own for the field's response): 52 s on 16 vCPUs (Intel Xeon).", "r²SCAN single point with band energies, 4 runs (11 atoms, 72 k-points): from 5 s (bands at 5 k-points) to 25 s (bands at 105 k-points) on 4 vCPUs (Intel Xeon), summing to 45 s.", "Together these used 17 vCPU-minutes."]}}